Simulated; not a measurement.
{"formula": "Ca5TiSn4(BO3)10", "space_group": "P-1", "property": "refractive index and optical absorption", "method": {"name": "r²SCAN by independent particles, moved to HSE06's gap, without excitons, local fields, phonons or spin–orbit coupling", "program": "dft", "known_error": "In our tests on 54 crystals with direct gaps over 1.2 eV, it missed the refractive index measured below the gap by 3% on average, while Abbe numbers were about a quarter too high, and absorption near the edge was often only half the measured."}, "notes": ["The onsets share the error of HSE06's gap. In our tests on 35 oxides of early transition metals to which it gave over 4 eV, HSE06's gap was always wider than the measured one, mostly an edge of absorption, by 1.0 eV on average.", "Coordinates of k are in the reciprocal axes of the conventional cell.", "The remaining notes are on the crystal's structure and ground state.", "In a wide-gap oxide of Ti, V, Nb, Ta, Mo or W, the gap in r²SCAN is typically 0 to 15% below the measured edge of absorption, by our tests."], "structure": {"cell": {"a": 4.857, "b": 6.029, "c": 18.91, "alpha": 96.89, "beta": 97.36, "gamma": 90.03}, "sites": [["Ca", "1a", 0, 0, 0], ["Ca", "2i", 0.2019, 0.8021, 0.4006], ["Ca", "2i", 0.4033, 0.6017, 0.8044], ["Ti", "1e", 0.5, 0.5, 0], ["Sn", "2i", 0.1039, 0.9011, 0.1995], ["Sn", "2i", 0.3016, 0.6986, 0.6014], ["B", "2i", 0.0437, 0.4754, 0.0936], ["B", "2i", 0.1499, 0.3299, 0.3028], ["B", "2i", 0.247, 0.2733, 0.4955], ["B", "2i", 0.3483, 0.1271, 0.7051], ["B", "2i", 0.4464, 0.076, 0.8976], ["O", "2i", 0.0333, 0.414, 0.8442], ["O", "2i", 0.0569, 0.1623, 0.443], ["O", "2i", 0.0681, 0.1418, 0.7092], ["O", "2i", 0.1303, 0.6539, 0.693], ["O", "2i", 0.1578, 0.633, 0.9565], ["O", "2i", 0.1601, 0.3848, 0.5564], ["O", "2i", 0.242, 0.2165, 0.2429], ["O", "2i", 0.2537, 0.9625, 0.8462], ["O", "2i", 0.2755, 0.9493, 0.1083], ["O", "2i", 0.3201, 0.4578, 0.0848], ["O", "2i", 0.3374, 0.4409, 0.356], ["O", "2i", 0.366, 0.1983, 0.9574], ["O", "2i", 0.4406, 0.0143, 0.6452], ["O", "2i", 0.4653, 0.7611, 0.2416], ["O", "2i", 0.474, 0.7444, 0.5099]], "relaxed_in": "r²SCAN", "starting_structure": "a calculated one from the Materials Project"}, "values": {"refractive_index_at_long_wavelengths": 1.75, "electronic_permittivity": 3.06, "refractive_index_at_589_nm": 1.77, "refractive_index_at_589_nm_by_polarisation": {"at 29° from b": 1.71, "nearly perpendicular to the bc plane": 1.8, "at 36° from c": 1.8}, "birefringence_at_long_wavelengths": 0.086, "birefringence_at_589_nm": 0.091, "abbe_number": 49, "onset_of_direct_absorption_at_1_per_μm_eV": 5.05, "onset_above_band_gap_eV": 0.05, "onset_of_direct_absorption_at_10_per_μm_eV": 5.15, "direct_absorption_at_589_nm_per_μm": 0, "efficiency_of_an_ideal_solar_cell_0.5_μm_thick_by_direct_absorption_percent": 0.0}, "ground_state": {"method": "r²SCAN", "program": "dft", "energy_above_hull_meV_per_atom": 3, "magnetic_order": "none"}, "notes_on_the_results": {"notes": ["Every transition is moved up by 1.37 eV, which makes the least direct gap 5.04 eV, as in HSE06. The band gap in HSE06 is 4.99 eV, and without phonons nothing is absorbed between the two. The calculated cell is nearly 5 copies of a smaller one, whose bands it folds together, so the least direct gap here may be an indirect gap of that smaller cell.", "The transition across r²SCAN's least direct gap, at the zone-boundary point k = (0.5, 0, −0.5) in this cell's folded zone, is weak: its Kane energy 2|p|²/m is 0.04 eV, as a mean over polarisations. That is summed over the 2 transitions within about 0.03 eV of the lowest. The first transition at that point whose mean Kane energy is 1 eV or more lies 2.80 eV higher.", "The polarisations' onsets lie close together: their spread, from where one reaches 1 per μm to where all do, is 0.03 eV.", "Up to 12 eV, the mean ε₂, smoothed by 0.1 eV, has peaks of 0.88 at 5.3 eV, 0.74 at 5.9 eV, 2.2 at 7.8 eV and 3.9 at 11.4 eV."]}, "run_times": {"this_property": ["HSE06 single point with band energies (50 atoms, 12 k-points, bands at 8 k-points): 56 s on 16 vCPUs (AMD EPYC).", "r²SCAN single point with independent-particle optics (50 atoms, 36 k-points, 322 bands, k·p interpolation between the k-points): 66 s on 16 vCPUs (AMD EPYC).", "r²SCAN single point with independent-particle optics (50 atoms, 36 k-points, 1 k-point for the optics, 108 empty bands): 38 s on 16 vCPUs (AMD EPYC).", "Together these used 43 vCPU-minutes."]}}